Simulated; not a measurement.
{"formula": "Y2Pd5Au5", "space_group": "C2/m", "property": "relaxed structure and formation energy", "method": {"name": "r²SCAN", "program": "dft", "known_error": "On alloys and other crystals with few anions or none in our tests, it missed measured formation enthalpies by 0.05 eV per atom and volumes by 1.5% on average. Its competing phases and elements may have used any of our builds. Put on one zero, their energies agreed within 0.13 meV per atom in nine of ten, but about one magnetic run in fifty ended in another state."}, "notes": ["A learned potential took the relaxation's first steps, and DFT finished it. No distortion of lower symmetry was looked for, except any that an order of spins or orbitals brings, so the crystal may be unstable against one.", "The values with spin–orbit coupling rest on a further run, with no atom moved. All the others leave it out.", "The hull is built from a list of measured and predicted phases of these elements, in the same method. Most of those were relaxed by a learned potential and then loosely by DFT, which in a few left the potential's cell as it was.", "In our tests the cohesive energies of 22 transition metals missed by 0.4 eV per atom on average, and a compound carries its elements' errors in proportion.", "The states at the Fermi level are averaged over about 0.1 eV.", "A label such as Pd1 counts that element's sites, in the structure's order.", "The formation energy is relative to hcp Y (ferromagnetic in r²SCAN, unlike the real metal; the moments lower that metal by about 40 meV per Y atom), fcc Pd (ferromagnetic in r²SCAN, unlike the real metal; the moments lower that metal by about 10 meV per Pd atom) and fcc Au.", "Our list of phases has no other structure of this formula, so none was compared."], "structure": {"cell": {"a": 12.109, "b": 4.149, "c": 9.28, "beta": 114.98}, "sites": [["Y", "4i", 0.0838, 0, 0.7478], ["Pd", "2a", 0, 0, 0], ["Pd", "4i", 0.1672, 0, 0.4947], ["Pd", "4i", 0.2556, 0, 0.2533], ["Au", "2d", 0, 0.5, 0.5], ["Au", "4i", 0.3366, 0, 0.9956], ["Au", "4i", 0.4068, 0, 0.7443]], "relaxed_in": "r²SCAN", "before_relaxation": {"source": "a calculated one from the Alexandria database", "space_group": "C2/m", "cell": {"a": 12.233, "b": 4.184, "c": 9.356, "beta": 115}, "sites": [["Y", "4i", 0.084, 0, 0.7479], ["Pd", "2a", 0, 0, 0], ["Pd", "4i", 0.1673, 0, 0.495], ["Pd", "4i", 0.2552, 0, 0.2533], ["Au", "2d", 0, 0.5, 0.5], ["Au", "4i", 0.3366, 0, 0.9963], ["Au", "4i", 0.4073, 0, 0.7449]]}}, "values": {"formation_energy_eV_per_atom": -0.609, "energy_above_hull_meV_per_atom": 30, "cohesive_energy_eV_per_atom": 4.43, "band_gap_eV": 0.0, "states_at_fermi_level_per_eV_per_atom": 0.28, "unenhanced_sommerfeld_coefficient_mJ_per_K2_per_mol_of_atoms": 0.65, "density_g_per_cm3": 13.32, "volume_Å3_per_atom": 17.61, "magnetic_order": "none", "formation_energy_with_spin_orbit_eV_per_atom": -0.614, "band_gap_with_spin_orbit_eV": 0.0, "states_at_fermi_level_with_spin_orbit_per_eV_per_atom": 0.28, "dimensions_of_bonding": 3, "is_polar": false, "nearest_neighbours_Å": {"Au–Au": 2.8, "Pd–Au": 2.85, "Y–Pd": 2.85}, "neighbours": {"Y": "5 Pd (2 at 2.85 and 3 at 2.92 Å) and 7 Au at 2.94 to 2.99 Å [cuboctahedron]", "Pd1": "8 Au (4 at 2.85 and 4 at 2.99 Å), 2 Y at 2.92 Å and 2 Pd at 2.99 Å [cuboctahedron]", "Pd2": "5 Au (1 at 2.85, 2 at 2.89 and 2 at 2.91 Å), 5 Pd (3 at 2.86 and 2 at 2.97 Å) and 2 Y at 2.92 Å [cuboctahedron]", "Pd3": "2 Y at 2.85 Å, 4 Pd (1 at 2.86, 2 at 2.97 and 1 at 2.99 Å) and 6 Au at 2.86 to 2.95 Å [cuboctahedron]", "Au1": "6 Pd (2 at 2.88 and 4 at 2.91 Å), 2 Au at 2.93 Å and 4 Y at 2.94 Å [cuboctahedron]", "Au2": "4 Au (1 at 2.80, 2 at 2.98 and 1 at 3.02 Å), 5 Pd (2 at 2.85, 1 at 2.94 and 2 at 2.95 Å) and 3 Y (1 at 2.95 and 2 at 2.99 Å) [cuboctahedron]", "Au3": "3 Au (1 at 2.80, 1 at 2.93 and 1 at 3.02 Å), 7 Pd at 2.85 to 2.99 Å and 2 Y at 2.97 Å [cuboctahedron]"}, "lowest_mixture_of_other_formulas": [{"formula": "YPd3Au2", "space_group": "Cmmm", "share_of_atoms": 0.5, "formation_energy_eV_per_atom": -0.648, "structure_is_from": "Alexandria"}, {"formula": "YPd2Au3", "space_group": "Imm2", "share_of_atoms": 0.5, "formation_energy_eV_per_atom": -0.63, "structure_is_by_analogy": true}], "energy_above_that_mixture_meV_per_atom": 30}, "notes_on_the_results": {"notes": ["The relaxed crystal is itself among the listed phases, one from Alexandria.", "No lower state came from starting with parallel spins."]}, "run_times": {"relaxation_and_ground_state": ["The learned potential PET-MAD, first guess at the structure, which DFT may not use (12 atoms): 12 s on 4 vCPUs (Intel Xeon).", "r²SCAN single point, 5 runs (12 atoms): from 17 s (48 k-points, spin-polarised) to 90 s (480 k-points) on 4 vCPUs, summing to 3.5 min.", "r²SCAN relaxation (12 atoms, 200 k-points, 5 steps): 4 s on one H100 GPU.", "r²SCAN single point with band energies (12 atoms, 240 k-points, bands at 282 k-points): 85 s on 4 vCPUs (Intel Xeon 6975P-C).", "r²SCAN single point with density of states (12 atoms, 108 k-points, 864-point k-mesh for the density of states): 34 s on 4 vCPUs (Intel Xeon Platinum 8375C).", "r²SCAN+SOC single point with density of states (12 atoms, 108 k-points, 864-point k-mesh for the density of states): 5 s on one H100 GPU.", "Together these used 23 vCPU-minutes and 9 s of an H100."]}}